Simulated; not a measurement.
{"formula": "CoPt12Sn3", "space_group": "P4/mmm", "property": "altermagnetism and spin splitting", "method": {"name": "r²SCAN", "program": "dft", "known_error": "Its classing of a given order agreed with a second analysis for all 137 antiferromagnets in our tests, so it is as sure as the calculated order and structure."}, "notes": ["These values belong to the calculated collinear order, which may well not be the real one, and another order would have others.", "The values leave out spin–orbit coupling.", "The remaining notes are on the crystal's structure and ground state.", "r²SCAN puts the magnetic metals Cr, Fe and Co too low in energy beside many of their compounds, so one that has been made can seem unstable, most of all where that element is among its competing phases.", "r²SCAN can give a metal moments that are too large, or that the real one lacks, and can choose the wrong order."], "caution": "The crystal's structure or ground state is in some doubt; see the notes after the results.", "structure": {"cell": {"a": 3.987, "c": 15.975}, "sites": [["Co", "1a", 0, 0, 0], ["Pt", "1c", 0.5, 0.5, 0], ["Pt", "1d", 0.5, 0.5, 0.5], ["Pt", "2h", 0.5, 0.5, 0.2463], ["Pt", "4i", 0, 0.5, 0.117], ["Pt", "4i", 0, 0.5, 0.3727], ["Sn", "1b", 0, 0, 0.5], ["Sn", "2g", 0, 0, 0.2427]], "relaxed_in": "r²SCAN", "starting_structure": "a calculated one from the Alexandria database"}, "values": {"is_altermagnet": false, "largest_spin_moment_within_a_sphere_μB": 2.46}, "ground_state": {"method": "r²SCAN", "program": "dft", "energy_above_hull_meV_per_atom": 11, "magnetic_order": "antiferromagnetic", "kind_of_order_is_decided_in_this_method": false}, "notes_on_the_results": {"notes": ["In the calculated order, spins are parallel out to 15.95 Å, and opposed in all of the Co–Co pairs at 15.97 Å and in none at 16.44 Å. The real crystal's pattern can be another.", "It isn't an altermagnet, since a translation takes one spin's atoms to the other's, which makes the two spins' bands the same at every k-point. None of the orders that were searched is one.", "The remaining notes are on the crystal's structure and ground state.", "The magnetic order is undecided, since the lowest states are too close to rank with confidence."]}}